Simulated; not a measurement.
{"formula": "Sr3CaZn8", "space_group": "R3m", "property": "orbital make-up of the electronic states", "method": {"name": "r²SCAN, with Löwdin's projections of the states", "program": "our DFT code", "known_error": "In our tests on 61 crystals, our DFT code and VASP agreed within 0.05 eV on a centre and 1 point on a share nine times in ten, but another choice of orbitals often changes a share by 10 to 60% of itself, and typically moves a centre by 0.1 eV, or by 0.3 for an early metal's d and 0.7 for a metal's p."}, "notes": ["Our DFT code projects the states on free atoms' orbitals, made orthogonal by Löwdin's method, and our own script averages over energy, so counts and shares are approximate.", "A shell's centre is the mean energy of the middle 80% of its filled states, over all its element's atoms, and its marks are the means around their 10% and 90% points. Its count includes its share of the bonds, so a formally empty shell has one too.", "In our tests against measurement (in arXiv:1505.05245 and arXiv:2007.11150), r²SCAN put the d states of Zn and Cd 1.6 to 3.2 eV too high.", "Energies are from the Fermi level, and states are counted down to −17 eV. A shell may have gaps between its marks, so its centre is a mean and needn't be a level. Weight in a distant band can pull a mark far out, and the centre too.", "Densities of states are of both spins, and are converged to about 5%, except beside narrow peaks and in dips. Those at the Fermi level are averaged over about 0.1 eV, so beside a steep edge they take in its tail.", "The empty d shells of Sr and Ca are projected on for the shares, and not for the counts.", "The d shells of Sr and Ca are wide enough to take in part of the neighbours' states, so their weight at the Fermi level can be too high."], "caution": "Some of these results are doubtful; see the notes after them.", "values": {"filled_shells": {"Zn 3d": {"electrons_per_atom": 10.0, "centre_eV": -7.22, "lower_mark_eV": -7.6, "upper_mark_eV": -6.9}}, "states_at_the_fermi_level_per_eV_per_atom": 0.6, "mean_states_per_eV_per_atom_in_ranges_from_the_fermi_level": {"−1.5 to 0 eV": 0.44, "−0.3 to 0 eV": 0.66, "0 to 0.3 eV": 0.52, "0 to 1.5 eV": 0.49}, "shares_at_the_fermi_level_percent": {"Sr 4d": 41, "Ca 3d": 11, "Zn 3d": 1, "the rest": 47}, "states_at_the_fermi_level_per_eV_per_atom_of_its_element": {"Sr 4d": 0.97, "Ca 3d": 0.78, "Zn 3d": 0.008}}, "structure": {"cell": {"a": 5.682, "c": 27.869}, "sites": [["Sr", "3a", 0, 0, 0], ["Sr", "3a", 0, 0, 0.1253], ["Sr", "3a", 0, 0, 0.5011], ["Ca", "3a", 0, 0, 0.6257], ["Zn", "3a", 0, 0, 0.3114], ["Zn", "3a", 0, 0, 0.8145], ["Zn", "9b", 0.1659, 0.8341, 0.8976], ["Zn", "9b", 0.1686, 0.8314, 0.3949]], "relaxed_in": "r²SCAN", "starting_structure": "a calculated one from the Alexandria database"}, "ground_state": {"method": "r²SCAN", "program": "our DFT code", "energy_above_hull_meV_per_atom": 78, "magnetic_order": "none"}, "notes_on_the_results": {"notes": ["Within 1.5 eV of the Fermi level the density of states, per eV and atom and averaged over about 0.1 eV, is highest (0.69) at −0.10 eV. Within 1.5 eV of the Fermi level it is lowest (0.12) at the lower end of that range.", "The rest of the states lies in shells that aren't named, such as most elements' outer s, or in no orbital, as between the atoms. At the Fermi level it is so large that the named shells are a poor description. Most metals' empty p shells aren't projected on, so their neighbours' counts and shares take in part of that weight."]}, "run_times": {"this_property": ["Our DFT code, r²SCAN single point with density of states, 2 runs (12 atoms, 8×8×8 k-mesh, 14×14×14 k-mesh for the density of states): 51 s to 2.2 min each on 16 vCPUs.", "Of these, the runs added for the analysis of the shells (methods run: r²SCAN) used 36 vCPU-minutes.", "Of these, the runs added for the analysis of the Fermi level (methods run: r²SCAN) used 14 vCPU-minutes.", "A calculation may also rest on runs that weren't added for it."]}}